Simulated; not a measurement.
{"formula": "BaBi2Mo4O16", "space_group": "C2/c", "property": "pair of antisites", "of": {"defect": "Ba and Bi on each other's sites", "charge": 0}, "method": {"name": "r²SCAN supercell, relaxed in a fixed cell", "program": "dft", "known_error": "It wasn't checked against measurement; in our tests larger cells changed it by up to 0.52 eV, and may change it by more where the two atoms aren't neighbours or leave their sites."}, "notes": ["Two nearby atoms of unlike elements, from among Ba, Bi and Mo, were exchanged in a supercell of 138 atoms that repeats every 10.3 Å, and all atoms were relaxed in the fixed cell.", "Only the neutral defect was calculated, though in a crystal with a gap a charged one may cost less.", "An element's sites are numbered in the order in which the structure lists them.", "The values leave out spin–orbit coupling.", "The remaining notes are on the crystal's structure and ground state.", "With spin–orbit coupling a gap in r²SCAN is usually too narrow, so it needn't be nearer the real one than the gap without."], "caution": "The crystal's structure or ground state is in some doubt; see the notes after the results.", "values": {"energy_to_exchange_two_nearby_atoms_eV": 1.26}, "structure": {"cell": {"a": 5.324, "b": 12.87, "c": 19.54, "beta": 91.58}, "sites": [["Ba", "4e", 0, 0.0291, 0.25], ["Bi", "8f", 0.0023, 0.1489, 0.4615], ["Mo", "8f", 0.003, 0.2609, 0.8483], ["Mo", "8f", 0.0185, 0.4415, 0.0915], ["O", "8f", 0.1173, 0.4178, 0.3317], ["O", "8f", 0.1197, 0.1419, 0.8232], ["O", "8f", 0.1501, 0.3279, 0.049], ["O", "8f", 0.1645, 0.246, 0.5715], ["O", "8f", 0.2082, 0.307, 0.713], ["O", "8f", 0.2366, 0.149, 0.1368], ["O", "8f", 0.2351, 0.4856, 0.4641], ["O", "8f", 0.2455, 0.4578, 0.6063]], "relaxed_in": "r²SCAN", "starting_structure": "a calculated one from the Materials Project"}, "ground_state": {"method": "r²SCAN", "program": "dft", "energy_above_hull_meV_per_atom": 0, "magnetic_order": "none"}, "notes_on_the_results": {"notes": ["The cheapest pair is Ba–Bi (4.41 Å), whose exchange takes 1.26 eV.", "The mean distance to the atoms that were nearest to each site goes from 2.85 to 2.79 Å with Bi on Ba's site (8 O, which end at 2.18 to 3.68 Å) and from 2.39 to 2.66 Å with Ba on Bi's site (5 O). Those atoms are each site's nearest before the swap, and needn't be so afterwards. The distances that shorten by 0.4 Å or more, to under 3.6 Å, are 1 Bi–O from 3.00 to 2.18 Å, 1 Bi–O from 2.71 to 2.18 Å, 1 Bi–O from 2.71 to 2.28 Å and 1 Bi–O from 3.09 to 2.57 Å. One Bi atom moves by 0.6 Å.", "The crystal's gap in r²SCAN is 3.26 eV, and the swap leaves no level deep in it, and no free electrons or holes.", "A learned potential (PET-OMat) gave DFT its first guess, and found no other low minimum by pushing the atoms around this pair, leaving aside any in which it goes back. Further pairs were relaxed only with that potential, which puts Ba–Mo1 (4.28 Å), Ba–Mo1 (4.23 Å), Ba–Mo1 (4.20 Å) and 9 more higher, though it can misrank them.", "The remaining notes are on the crystal's structure and ground state.", "The ground state's band edges weren't searched for again with spin–orbit coupling, so its gap with that may be too wide.", "Without spin–orbit coupling, a wide gap in r²SCAN of an oxide of Bi is typically within about 10% of the measured edge of absorption."]}, "run_times": {"this_property": ["The learned potential PET-OMat, relaxations of a supercell with an antisite pair (138 atoms, 13 defect positions): 7.8 min on 16 vCPUs (AMD EPYC).", "r²SCAN relaxation in a fixed cell, 2 runs (138 atoms, 4 k-points): 67 s (7 steps) and 97 s (8 steps) on 16 vCPUs (AMD EPYC).", "r²SCAN single point, 4 runs: from 20 s (46 atoms, 48 k-points) to 2.4 min (138 atoms, 16 k-points) on 16 vCPUs (AMD EPYC), summing to 5.3 min.", "Together these used 4.2 vCPU-hours.", "Its runs, timed or not, include those on the perfect crystal."]}}